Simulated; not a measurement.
{"material": "amorphous Zr₆₇Sc₂₁Hf₁₂ oxynitride with 49% N", "family": "amorphous high-κ oxides", "design": {"base": "Zr", "second": "Hf", "second_percent": 12, "third": "Sc", "third_percent": 21, "fourth": null, "fourth_percent": 0, "nitrogen": 49}, "nominal_atomic_percent": {"Hf": 4.76, "N": 29.57, "O": 30.78, "Sc": 8.33, "Zr": 26.57}, "method": "One cell of this glass, which learned potentials quenched from the melt and DFT then relaxed. One cell's values scatter about the glass's. Springs kept the hot anions from pairing. So fast a quench leaves more disorder than a real glass has, and the composition may really crystallise or unmix. VASP then calculated the cells in r²SCAN+rVV10 at one k-point, without spin. A cell counts as relaxed if no force is over 0.15 eV/Å. A learned potential proposes how the ions follow a strain or a field, and directions in which it slides are pinned. That can leave one cell's modulus a fifth too high. The moduli are Voigt's averages, an upper bound. Neighbours are counted within 1.32 times the cation's usual distance to its three nearest anions, and their means are over the cations. The mean bond length averages each kind of bond's median. The formation energy is from the elements' crystals and molecules, whose runs had their own cutoff and k-meshes, with no correction. The electrons' responses are plain r²SCAN's. The spectrum is of independent electrons on a finer mesh, with the empty bands raised by HSE06's shift. Tauc's line is fitted where α is 30,000 to 200,000 per cm, and no gap is given where it ends well below the cells' lowest transitions. The index is at 633 nm, from ε∞ in a finite field, with that spectrum's dispersion.", "check_against_measurements": {"summary": "Against measurements on dense films and bulk glasses of oxides and oxynitrides, this method's mean error, and its root-mean-square error in a change, were: density 1% low and 5% (45 cases); Young's modulus 18% low and 21% (29 cases); index 1% high and 3% (34 cases); dielectric constant κ 3% low and 37% (76 cases); Tauc gap 13% low and 23% (31 cases, and 1 with no value). Over amorphous materials of all sorts, they were 1% high and 2% for 50 bond lengths, and 1% high and 13% for 53 coordination numbers. No formation energy or thermal conductivity was compared.", "properties": {"density": {"bar": "met", "least_change_taken_as_resolved": "12%"}, "Young's modulus": {"bar": "missed, with an error in a change of 21% (23% among films), against a bar of 11% and 64% for predicting no change", "least_change_taken_as_resolved": "26%"}, "refractive index": {"bar": "missed, with an error in a change of 4.1% among films, against a bar of 3.5% and 19% for predicting no change", "least_change_taken_as_resolved": "7%"}, "dielectric constant κ": {"bar": "missed, with an error in a change of 37% (45% among films), against a bar of 15% and 90% for predicting no change", "least_change_taken_as_resolved": "57%"}, "Tauc gap": {"bar": "missed, with an error in a change of 23%, against a bar of 9% and 39% for predicting no change", "least_change_taken_as_resolved": "26%"}, "mean bond length": {"bar": "missed, with an error in a change of 2.7% among films, against a bar of 2% and 22% for predicting no change", "least_change_taken_as_resolved": "4%"}, "mean coordination number": {"bar": "missed, with an error in a change of 13% (15% among films), against a bar of 10% and 69% for predicting no change", "least_change_taken_as_resolved": "17%"}}}, "known_limit": "In the comparison with measurements, five of nine films with much La or Zr had a calculated κ of 1.6 to 1.8 times the measured one, though two of LaLuO₃ had a third too little. So a rise in κ that comes from adding either may not be real.", "atoms_in_the_cell": {"Hf": 5, "N": 30, "O": 31, "Sc": 8, "Zr": 27}, "density_g_per_cm3": 5.902, "youngs_modulus_gpa": 177.369, "mean_coordination": 5.85, "mean_bond_length_angstrom": 2.153, "formation_energy_ev_per_atom": -2.712, "static_dielectric_constant": 29.474, "refractive_index": 2.561, "tauc_gap_ev": 3.091, "bulk_modulus_gpa": 154.961, "shear_modulus_gpa": 67.738, "electronic_dielectric_constant": 6.109, "hse06_gap_between_levels_at_gamma_ev": 3.098, "failures": [], "structure_from_the_learned_potential": {"cubic_cell_side_angstrom": 10.918, "positions_angstrom": {"Hf": [[10.014, 9.018, 6.613], [8.051, 9.108, 9.683], [6.243, 9.652, 1.759], [0.145, 10.44, 1.005], [3.72, 1.037, 8.003]], "N": [[10.818, 2.484, 6.895], [8.052, 10.883, 8.586], [1.585, 9.746, 2.412], [3.118, 7.528, 9.972], [10.725, 6.173, 10.523], [7.536, 6.233, 3.198], [5.192, 4.942, 0.708], [8.187, 2.311, 7.316], [10.25, 4.145, 4.223], [7.546, 1.401, 4.919], [5.699, 1.707, 7.915], [2.141, 4.18, 2.933], [7.88, 2.699, 10.141], [7.391, 3.479, 2.753], [2.297, 4.591, 5.749], [10.311, 1.398, 4.528], [2.694, 10.167, 7.753], [10.553, 3.779, 1.303], [9.787, 7.211, 5.483], [2.46, 4.443, 0.074], [2.622, 2.019, 6.621], [2.155, 7.065, 2.15], [0.761, 8.262, 7.832], [4.787, 6.314, 4.686], [9.626, 9.082, 2.78], [10.104, 9.165, 10.598], [3.989, 7.619, 7.011], [1.642, 7.102, 4.904], [7.268, 0.376, 2.415], [4.29, 10.375, 1.779]], "O": [[8.864, 8.051, 8.035], [7.116, 7.338, 5.916], [5.138, 3.849, 5.997], [1.951, 1.511, 4.087], [6.898, 10.323, 10.881], [2.687, 1.879, 9.488], [10.428, 6.502, 2.505], [0.656, 9.678, 5.288], [0.137, 0.804, 10.176], [4.501, 1.172, 4.328], [5.637, 9.844, 6.858], [8.567, 9.857, 5.455], [5.024, 7.887, 1.385], [8.074, 5.252, 0.661], [6.471, 8.879, 3.719], [7.667, 4.63, 5.915], [2.531, 5.244, 8.378], [10.846, 3.353, 9.319], [3.583, 9.324, 4.741], [2.347, 1.836, 1.363], [2.076, 10.116, 10.814], [10.282, 1.009, 2.021], [4.807, 3.622, 3.372], [8.149, 5.074, 8.563], [10.839, 5.49, 7.435], [4.661, 10.762, 9.59], [5.174, 4.988, 8.45], [10.686, 10.84, 7.576], [5.183, 2.103, 0.599], [6.299, 8.143, 9.193], [7.663, 8.054, 0.728]], "Sc": [[1.492, 3.539, 7.585], [3.988, 5.511, 6.744], [2.969, 6.002, 3.787], [1.121, 2.556, 10.736], [6.48, 6.536, 1.361], [9.133, 2.793, 5.535], [9.594, 7.649, 0.96], [3.623, 0.663, 0.217]], "Zr": [[0.827, 0.959, 5.922], [6.241, 4.922, 4.347], [6.623, 3.618, 7.589], [3.321, 2.983, 4.89], [8.95, 0.144, 3.607], [9.058, 4.764, 2.646], [6.272, 1.746, 3.452], [8.508, 6.331, 6.983], [4.559, 8.804, 8.637], [9.394, 4.55, 10.137], [1.052, 9.987, 9.021], [9.671, 1.648, 8.489], [0.65, 8.219, 3.419], [6.638, 1.046, 9.739], [3.15, 10.78, 3.423], [3.628, 3.565, 1.564], [8.312, 7.915, 4.103], [5.34, 8.27, 5.413], [0.394, 5.526, 5.425], [1.059, 5.415, 1.315], [2.292, 8.615, 6.309], [7.092, 0.45, 6.716], [3.954, 5.569, 9.997], [1.064, 6.576, 8.937], [0.393, 2.594, 3.05], [3.084, 8.504, 1.043], [6.745, 3.524, 0.774]]}}, "structure_relaxed_by_dft": {"cubic_cell_side_angstrom": 10.922, "positions_angstrom": {"Hf": [[10.013, 9.03, 6.62], [8.042, 9.095, 9.68], [6.241, 9.663, 1.748], [0.144, 10.451, 1.001], [3.732, 1.034, 7.979]], "N": [[10.861, 2.462, 6.908], [8.051, 10.89, 8.598], [1.581, 9.753, 2.422], [3.132, 7.554, 9.978], [10.712, 6.178, 10.541], [7.521, 6.241, 3.206], [5.195, 4.935, 0.715], [8.203, 2.304, 7.305], [10.287, 4.144, 4.216], [7.593, 1.393, 4.926], [5.724, 1.698, 7.915], [2.148, 4.201, 2.922], [7.873, 2.709, 10.151], [7.404, 3.499, 2.806], [2.307, 4.567, 5.782], [10.345, 1.409, 4.515], [2.683, 10.174, 7.748], [10.566, 3.774, 1.298], [9.795, 7.219, 5.478], [2.454, 4.463, 0.073], [2.631, 1.994, 6.592], [2.131, 7.083, 2.156], [0.753, 8.267, 7.842], [4.786, 6.311, 4.696], [9.634, 9.093, 2.756], [10.112, 9.168, 10.586], [3.99, 7.616, 7.024], [1.634, 7.08, 4.923], [7.273, 0.403, 2.393], [4.288, 10.389, 1.755]], "O": [[8.851, 8.074, 8.026], [7.115, 7.338, 5.916], [5.163, 3.844, 6.002], [1.976, 1.525, 4.076], [6.881, 10.311, 10.873], [2.653, 1.937, 9.413], [10.418, 6.517, 2.496], [0.663, 9.663, 5.298], [0.138, 0.813, 10.181], [4.526, 1.15, 4.359], [5.633, 9.845, 6.861], [8.586, 9.848, 5.425], [5.02, 7.887, 1.391], [8.069, 5.234, 0.686], [6.471, 8.893, 3.708], [7.693, 4.631, 5.924], [2.529, 5.248, 8.389], [10.82, 3.361, 9.315], [3.577, 9.315, 4.738], [2.314, 1.85, 1.339], [2.065, 10.127, 10.828], [10.277, 1.023, 2.007], [4.807, 3.611, 3.372], [8.139, 5.079, 8.572], [10.798, 5.512, 7.46], [4.642, 10.79, 9.59], [5.175, 4.977, 8.455], [10.665, 10.834, 7.58], [5.164, 2.107, 0.579], [6.288, 8.114, 9.212], [7.658, 8.056, 0.714]], "Sc": [[1.553, 3.457, 7.641], [3.995, 5.508, 6.768], [2.969, 6.033, 3.78], [1.084, 2.582, 10.735], [6.481, 6.535, 1.357], [9.163, 2.79, 5.537], [9.583, 7.672, 0.96], [3.593, 0.679, 0.203]], "Zr": [[0.849, 0.933, 5.912], [6.253, 4.916, 4.363], [6.648, 3.63, 7.612], [3.344, 2.991, 4.885], [8.974, 0.157, 3.582], [9.078, 4.78, 2.656], [6.298, 1.742, 3.492], [8.516, 6.333, 6.989], [4.565, 8.811, 8.639], [9.382, 4.568, 10.145], [1.04, 9.998, 9.021], [9.678, 1.653, 8.499], [0.642, 8.229, 3.444], [6.621, 1.041, 9.753], [3.162, 10.783, 3.428], [3.626, 3.572, 1.548], [8.312, 7.925, 4.104], [5.346, 8.265, 5.405], [0.407, 5.496, 5.472], [1.057, 5.431, 1.32], [2.298, 8.596, 6.32], [7.096, 0.44, 6.721], [3.957, 5.587, 9.999], [1.037, 6.567, 8.934], [0.418, 2.6, 3.037], [3.093, 8.51, 1.046], [6.753, 3.494, 0.808]]}}, "run_times": ["melt and quench on the learned potential PET-MAD-S 1.6 (with VASP's single points, to correct its pressure), 6 runs (96 to 101 atoms): 3,348 to 11,970 s each on 4 vCPUs (AMD EPYC, Intel Xeon).", "r²SCAN+rVV10 relaxation in VASP, 6 runs (96 to 101 atoms): 837 to 2,851 s each on 16 vCPUs (AMD EPYC, Intel Xeon).", "r²SCAN response to a field in VASP, 4 runs (98 to 101 atoms): 1,474 to 3,246 s each on 16 vCPUs (AMD EPYC, Intel Xeon).", "r²SCAN+rVV10 force constants in VASP, 4 runs (98 to 101 atoms): 669 to 1,084 s each on 16 vCPUs (AMD EPYC, Intel Xeon).", "r²SCAN+rVV10 elastic constants in VASP, 6 runs (96 to 101 atoms): 844 to 1,454 s each on 16 vCPUs (AMD EPYC).", "HSE06 levels in VASP, 4 runs (98 to 101 atoms): 324 to 378 s each on 16 vCPUs (AMD EPYC, Intel Xeon).", "r²SCAN optical spectrum in VASP, 4 runs (98 to 101 atoms): 1,070 to 1,193 s each on 16 vCPUs (AMD EPYC)."]}